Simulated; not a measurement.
{"formula": "Mg2Pd3Si", "space_group": "Cmmm", "property": "Bader charges", "method": {"name": "r²SCAN, with Bader's analysis of the density", "program": "our DFT code", "known_error": "In our tests on over 100 crystals, our DFT code's and VASP's mean charges of an element differed by 0.01 e in the median, and by about 0.3 e at most, in perchlorates, where our DFT code's match a calculation with all the electrons."}, "notes": ["Sites are numbered by element in the order of the structure's list, and are given only where an element's atoms differ by 0.05 e or more.", "A Bader charge is not an oxidation state: in a salt it's usually smaller, and in an alloy it also counts how the atoms share the space.", "Our own script averages the atoms' charges, and gives any maximum of the density on a bond between two like atoms of a non-metal or metalloid to those atoms.", "Electrons between the atoms, as in an electride, count as an atom's unless the density has a maximum there."], "structure": {"cell": {"a": 4.324, "b": 13.04, "c": 6.401}, "sites": [["Mg", "2a", 0, 0, 0], ["Mg", "2d", 0, 0, 0.5], ["Mg", "4i", 0, 0.334, 0], ["Pd", "4l", 0, 0.5, 0.2641], ["Pd", "8n", 0, 0.1772, 0.2821], ["Si", "4j", 0, 0.3437, 0.5]], "relaxed_in": "r²SCAN", "starting_structure": "a calculated one from the Alexandria database"}, "values": {"mean_charges_e": {"Mg": 1.59, "Pd": -1.22, "Si": 0.47}, "charges_of_unlike_sites_e": {"Pd1": -1.44, "Pd2": -1.1}, "mean_basin_volumes_Å3": {"Mg": 5.5, "Pd": 22.2, "Si": 12.6}}, "ground_state": {"method": "r²SCAN", "program": "our DFT code", "energy_above_hull_meV_per_atom": 35, "magnetic_order": "none"}, "notes_on_the_results": {"notes": ["The remaining notes are on the crystal's structure and ground state.", "Another structure of this formula, one built by analogy with a form of Mg₂Ni₃Si, in space group R-3m, lies 28 meV per atom below the crystal."]}, "run_times": {"this_property": ["Our DFT code, r²SCAN single point with Bader charges (12 atoms, 480 k-points): 62 s on 4 vCPUs (Intel Xeon)."]}}